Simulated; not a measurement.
{"formula": "SbO2F", "space_group": "C2/c", "property": "lattice thermal conductivity", "of": {"temperature_K": 300}, "method": {"name": "the phonons' Boltzmann equation with three-phonon, four-phonon and isotope scattering, and wave-like tunnelling between branches, on forces from r²SCAN", "program": "The DFT code, phono3py 4.13 and FourPhonon 1.3, with our own scripts for the force constants", "known_error": "In our test of r²SCAN near 300 K on 44 crystals that are bonded in three dimensions, it lay typically 13% above single crystals' measured values and 50% above polycrystals', and one in ten was off by a factor of 2."}, "notes": ["The conductivity is a mean over directions, for the perfect lattice as it is at 0 K, whether or not that survives to this temperature.", "The force constants were fitted to the forces in 178 randomly displaced supercells, with Born charges found by perturbation theory with r²SCAN.", "The strongest bonds set the cubic forces' share, which says little of a loosely held atom.", "The carriers' medians are weighted by the heat that each mode carries, and that of the free path needn't be the product of the other two. These medians follow whichever modes still carry the heat, so more scattering can raise them.", "Branches are counted from the lowest at each wavevector.", "The phonons' mesh has 1,210 wavevectors, and a listed mode's share of the heat is that of all its equivalent wavevectors together. The modes nearest Γ also stand for the longer waves that the mesh misses, so their shares, and those of the lowest frequencies, depend on the mesh.", "Tunnelling between branches is in the conductivity, and is left out of the shares of the heat and of the medians.", "The grains' walls are taken to scatter every phonon. The values by axis within one grain include tunnelling.", "The crystal is taken as perfectly ordered, and any mixing of its elements on one kind of site, as in a solid solution, would usually lower the conductivity, and greatly if their masses differ widely.", "Wavevectors q are in the reciprocal axes of the conventional cell.", "The values leave out spin–orbit coupling.", "The remaining notes are on the crystal's structure and ground state.", "The gap in r²SCAN is typically 20 to 30% too narrow, by our tests."], "caution": "The crystal's structure or ground state is in some doubt; see the notes after the results.", "structure": {"cell": {"a": 9.114, "b": 4.899, "c": 5.252, "beta": 120.86}, "sites": [["Sb", "4c", 0.25, 0.25, 0], ["O", "8f", 0.1867, 0.0707, 0.2545], ["F", "4e", 0, 0.6145, 0.25]], "relaxed_in": "r²SCAN", "starting_structure": "a calculated one from the Materials Project"}, "values": {"conductivity_W_per_m_K": 20, "conductivity_by_axis_W_per_m_K": {"a": 18, "b": 17, "c": 27}, "principal_conductivities_W_per_m_K": [17, 17, 27], "isotopically_pure_conductivity_W_per_m_K": 20, "conductivity_in_100_nm_grains_W_per_m_K": 12, "conductivity_by_axis_within_one_100_nm_grain_W_per_m_K": {"a": 11, "b": 11, "c": 15}, "frequency_below_which_heat_is_carried_in_100_nm_grains_cm-1": {"50%": 98, "90%": 216}, "percent_of_heat_by_the_lowest_three_branches_in_100_nm_grains": 83, "lattice_thermal_diffusivity_mm2_per_s": 8.1, "isochoric_heat_capacity_MJ_per_m3_K": 2.51, "heat_carriers": {"median_free_path_nm": 52, "median_speed_km_per_s": 4.2, "median_lifetime_ps": 12, "percent_of_heat_capacity_that_carries_half_the_heat": 2.0}, "frequency_below_which_heat_is_carried_cm-1": {"50%": 79, "90%": 156}, "percent_of_heat_by_frequency_cm-1": {"0 to 25": 3, "25 to 50": 22, "50 to 75": 21, "75 to 100": 21, "100 to 125": 15, "125 to 150": 8, "150 to 175": 2, "175 to 200": 1, "200 to 225": 1, "225 to 250": 1, "over 250": 5}, "percent_of_heat_by_branch": {"1": 33, "2": 33, "3": 23, "4": 2, "5": 1, "6": 1, "7 to 24": 7}, "modes_that_carry_the_most_heat": [{"branch": 3, "at": "q = (0, 0, 1/11)", "equivalent_wavevectors": 2, "frequency_cm-1": 42, "speed_km_per_s": 6.6, "lifetime_ps": 90, "percent_of_heat": 2.4}, {"branch": 3, "at": "q = (1/5, 0, −1/11)", "equivalent_wavevectors": 2, "frequency_cm-1": 39, "speed_km_per_s": 6.3, "lifetime_ps": 69, "percent_of_heat": 1.9}, {"branch": 2, "at": "q = (1/5, 1/11, 0)", "equivalent_wavevectors": 4, "frequency_cm-1": 39, "speed_km_per_s": 5.0, "lifetime_ps": 45, "percent_of_heat": 1.2}, {"branch": 1, "at": "q = (1/5, 0, 0)", "equivalent_wavevectors": 2, "frequency_cm-1": 20, "speed_km_per_s": 2.5, "lifetime_ps": 290, "percent_of_heat": 1.2}, {"branch": 2, "at": "q = (0, 1/11, 1/11)", "equivalent_wavevectors": 4, "frequency_cm-1": 31, "speed_km_per_s": 4.7, "lifetime_ps": 52, "percent_of_heat": 1.2}, {"branch": 2, "at": "q = (1/5, 1/11, −1/11)", "equivalent_wavevectors": 4, "frequency_cm-1": 35, "speed_km_per_s": 4.9, "lifetime_ps": 41, "percent_of_heat": 1.1}, {"branch": 2, "at": "q = (1/5, 0, −1/11)", "equivalent_wavevectors": 2, "frequency_cm-1": 35, "speed_km_per_s": 5.2, "lifetime_ps": 57, "percent_of_heat": 1.1}, {"branch": 1, "at": "q = (1/5, 1/11, −1/11)", "equivalent_wavevectors": 4, "frequency_cm-1": 27, "speed_km_per_s": 2.9, "lifetime_ps": 110, "percent_of_heat": 1.1}], "heat_capacity_weighted_anharmonic_linewidth_percent_of_frequency": 1.4, "cubic_forces_at_classical_thermal_displacements_percent_of_harmonic": 15, "four_phonon_percent_of_heat_carrying_phonons_scattering": 4, "tunnelling_percent_of_conductivity": 1}, "ground_state": {"method": "r²SCAN", "program": "dft", "energy_above_hull_meV_per_atom": 40, "magnetic_order": "none"}, "notes_on_the_results": {"notes": ["The direction of the lowest principal value lies 8° from the normal to b and c.", "The conductivity would be 4% higher without four-phonon scattering, and 1% lower in the relaxation-time approximation.", "Our own correction for the longest sound waves, which phono3py's mesh samples poorly, gives 10% of the conductivity.", "By the fitted force constants, the lowest optical mode at Γ is 173 cm⁻¹, with 94% of its kinetic energy on O; and the lowest mode of the waves that double the cell, at the zone-boundary point q = (1, 0, 0), is 67 cm⁻¹, moving the atoms mostly along c, with 81% of its kinetic energy on Sb and 19% on O. A mode can be low because its atoms are heavy, so these shares needn't show which atom is held most loosely.", "A separate calculation of its harmonic spectrum, by frozen waves, found no imaginary mode at its own wavevectors.", "The remaining notes are on the crystal's structure and ground state.", "The crystal lies 40 meV per atom above another structure of this formula, one from our own calculations in space group P2_1/c, whose strongest bonds, judged by their lengths, form layers."]}, "run_times": {"this_property": ["Drawing of randomly displaced supercells: 2 s on 4 vCPUs (Intel Xeon).", "r²SCAN single point, 182 runs: from 4 s (24 atoms, 9 k-points) to 33 s (40 atoms, 12 k-points) on 4 vCPUs, summing to 35 min.", "r²SCAN DFPT permittivity and Born charges with their ground state (8 atoms, 144 k-points, further k-points of its own for the field's response): 8 s on 16 vCPUs (AMD EPYC).", "phono3py and FourPhonon, phonon Boltzmann transport with three-phonon scattering and randomly sampled four-phonon processes, after a fit of force constants to given forces (8 atoms, 1,210 three-phonon q-points): 5.0 min on 16 vCPUs (Intel Xeon).", "Together these used 3.7 vCPU-hours."]}}